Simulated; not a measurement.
{"formula": "Fr2CdFe(CN)6", "space_group": "Fm-3m", "property": "band gap", "method": {"name": "HSE06, without phonons or spin–orbit coupling, but for the values that name the coupling", "program": "dft", "known_error": "In our tests on eight compounds of Cr, Fe, Co or Ni without moments, HSE06's gap was always wider than the measured one, by 0.5 to 2.3 eV, about as much as it lay above plain r²SCAN's."}, "notes": ["If this gap lies between the filled and the empty d levels of Fe, HSE06 may overstate it, since in pyrite it sets such levels over 1 eV farther apart than GW does (Zhang and Jiang, 2021, Front. Chem. 9, 747972).", "The change that spin–orbit coupling makes to the gap is from HSE06 made self-consistent with it.", "The remaining notes are on the crystal's structure and ground state.", "Nearly all the compounds of Fr from which the hull is built are copies of like elements' compounds, so a missing competing phase is likelier than usual."], "structure": {"cell": {"a": 10.727}, "sites": [["Fr", "8c", 0.25, 0.25, 0.25], ["Cd", "4a", 0, 0, 0], ["Fe", "4b", 0.5, 0.5, 0.5], ["C", "24e", 0.3251, 0, 0], ["N", "24e", 0.2162, 0, 0]], "relaxed_in": "r²SCAN", "starting_structure": "a guess, made by putting other elements into another crystal's structure, with its cell estimated from like compounds, by learned potentials and a fit to DFT's volumes"}, "values": {"band_gap_eV": 5.45, "gap_type": "indirect", "valence_top_at": "X", "conduction_bottom_at": "Γ", "least_direct_gap_eV": 5.65, "least_direct_gap_at": "Γ", "band_gap_with_spin_orbit_eV": 5.42, "least_direct_gap_with_spin_orbit_eV": 5.62}, "ground_state": {"method": "r²SCAN", "program": "dft", "energy_above_hull_meV_per_atom": 0, "band_gap_eV": 4.54, "band_gap_with_spin_orbit_eV": 4.52, "magnetic_order": "none"}, "run_times": {"this_property": ["HSE06 single point with band energies (16 atoms, 16 k-points, bands at 2 k-points): 12 s on 16 vCPUs (Intel Xeon).", "HSE06 single point (16 atoms, 16 k-points): 9 s on 16 vCPUs (Intel Xeon).", "HSE06+SOC single point (16 atoms, 16 k-points): 2.5 min on 32 vCPUs (Intel Xeon).", "Together these used 87 vCPU-minutes."]}}